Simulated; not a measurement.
{"reaction": "AlCl2 → AlCl + Cl", "what": "Loss of Cl from aluminium dichloride as a radical, in the gas", "about": "Each species is calculated as one uncharged molecule in vacuum, in its lowest form found, whatever its form in a real solid, liquid or vapour. Molecules are chosen to fill series, and some have never been made.", "series": ["Loss of Cl from MCl2 as a radical, in the gas", "Loss of X from AlX2 as a radical, in the gas", "Loss of Cl from AlClₙ as a radical, in the gas"], "method": {"program": "Our DFT code, in Gaussian basis sets, with all electrons and scalar relativity (X2C).", "structures": "Shapes, conformers and spins were searched with the learned potential OrbMol-v2. The lowest few of each spin were then relaxed in PBE0-D3(BJ), which also gave the harmonic vibrations. That used x2c-TZVPPall on C and H, and the energies' basis on other atoms.", "energies": "Single points on those structures, each with a search for lower electronic states, in x2c-TZVPPall (quadruple zeta from K on) with added diffuse functions, and with no counterpoise correction. Open shells are unrestricted, and so is a singlet where that lowers it. Each species has the spin that is lowest in ωB97M-V, which is the main method. ωB97M(2) is a double hybrid.", "CCSD(T)": "On restricted Hartree–Fock orbitals, in x2c-TZVPPall, plus MP2's change on going to x2c-QZVPPall with added diffuse functions. Hf to Hg instead have cc-pwCVTZ-PP and cc-pwCVQZ-PP, with core potentials. The valence is correlated, with any shells just under it, and the rest is frozen. It isn't extrapolated to a complete basis.", "ωB97M-V in PySCF": "A repeat in a second code, PySCF, on the same structures, in def2-TZVPPD, which has core potentials beyond Kr and otherwise no relativity.", "thermal_terms": "An ideal gas at 1 bar, of rigid rotors with PBE0-D3(BJ)'s unscaled harmonic vibrations. The entropy of modes under about 100 cm⁻¹ is damped by Grimme's formula. Only one conformer counts, so entropies and free energies of floppy molecules are rough. All the methods share these terms, and the spin–orbit shift.", "charges_and_bond_orders": "Intrinsic charges and spin populations come from our DFT code's own form of intrinsic atomic orbitals, and bond orders are Wiberg–Mayer indices in similar orbitals.", "spin_orbit_coupling": "Only degenerate radicals' first-order lowering is counted, from their PBE0 orbitals, or for a free atom from our DFT code's built-in PBE atom."}, "check_against_measurements": "This reaction counts as unchecked, as the check had too few cases like it. On 36 measured main-group bond enthalpies (nearly all to H, halogens or alkyls, and none of them to Ga or In), ωB97M-V is off by a mean of 10 kJ/mol (3.1%), and passes the marks that were set beforehand.", "check_of_the_search": "Of 139 random reactions that were searched again, with 2.5 times the effort and other random starts, 0 of 263 species and 2 of 32 saddles came out over 4 kJ/mol lower. The largest fall in a barrier was 41 kJ/mol (13%). The reaction enthalpies moved by a mean of 0.1 kJ/mol (0.04%). That leaves out 1 whose repeat hadn't ended.", "products_less_reactants": {"enthalpy_at_298_K_kJ_per_mol": {"ωB97M-V": 278.8, "PBE0-D3(BJ)": 304.7, "r²SCAN-D4": 326.2, "ωB97M(2)": 283.4, "CCSD(T)": 285.0, "ωB97M-V in PySCF": 280.1}, "agreement": "The 6 values agree on its sign. They span 47 kJ/mol, or 17% of ωB97M-V's.", "its_parts_kJ_per_mol": {"ωB97M-V electronic energy": 283.8, "spin–orbit shift": -3.7, "PBE0-D3(BJ) zero-point energy": -4.2, "heating to 298 K": 2.8}, "PBE0-D3(BJ)_entropy_at_298_K_J_per_mol_K": 103, "ωB97M-V_Gibbs_energy_at_1_bar_kJ_per_mol": {"298 K": 248, "500 K": 227, "700 K": 205}, "D3(BJ)_dispersion's_part_of_PBE0's_value_kJ_per_mol": 3.7}, "the_broken_bond_in_PBE0-D3(BJ)": {"ligand": "Cl", "distances_Å": {"Al–Cl": 2.101}, "bond_order": 1.0, "relaxed_force_constant_N_per_m": 241, "ligand's_intrinsic_charge_e": -0.36, "ligand's_Bader_charge_e": -0.81, "electronic_energy_to_part_the_unrelaxed_fragments_kJ_per_mol": 310, "their_relaxation_afterwards_kJ_per_mol": {"the rest": -1, "the ligand": 0}}, "ceilings_on_the_rate": {"method": "A rough ceiling, as no path was searched: the equilibrium constant, times the rate at which the two products would rejoin if every collision of hard spheres 5 Å across did so, and at most kT/h. A barrier to rejoining, a change of spin or the need to line up makes the real rate lower, perhaps by powers of ten. It's the forward rate alone, in the high-pressure limit, so a small molecule at a reactor's pressure can be far slower, and a surface far faster. The rates aren't checked against measurements, and an error of 10 kJ/mol changes one 8-fold at 300 °C. The methods share their entropies, whose error can be tenfold too, and isn't in the spread.", "200 °C": {"log10_of_the_rate_per_s": {"ωB97M-V": -15.4, "PBE0-D3(BJ)": -18.3, "r²SCAN-D4": -20.7, "ωB97M(2)": -15.9, "CCSD(T)": -16.1}, "spread_across_methods_in_powers_of_ten": 5.2, "in_ωB97M-V": {"set_by": "the products' parting", "ΔH_kJ_per_mol": 280, "log10_of_the_prefactor_of_exp(−ΔH/RT)_per_s": 15.4}}, "300 °C": {"log10_of_the_rate_per_s": {"ωB97M-V": -10.1, "PBE0-D3(BJ)": -12.4, "r²SCAN-D4": -14.4, "ωB97M(2)": -10.5, "CCSD(T)": -10.6}, "spread_across_methods_in_powers_of_ten": 4.3, "in_ωB97M-V": {"set_by": "the products' parting", "ΔH_kJ_per_mol": 280, "log10_of_the_prefactor_of_exp(−ΔH/RT)_per_s": 15.4}}, "400 °C": {"log10_of_the_rate_per_s": {"ωB97M-V": -6.3, "PBE0-D3(BJ)": -8.3, "r²SCAN-D4": -10.0, "ωB97M(2)": -6.7, "CCSD(T)": -6.8}, "spread_across_methods_in_powers_of_ten": 3.7, "in_ωB97M-V": {"set_by": "the products' parting", "ΔH_kJ_per_mol": 280, "log10_of_the_prefactor_of_exp(−ΔH/RT)_per_s": 15.4}}}, "species": [{"species": "AlCl2", "name": "aluminium dichloride", "formula": "AlCl2", "spin": "doublet", "⟨S²⟩_in_ωB97M-V": 0.751, "starts_relaxed": {"by the learned potential": 8, "by DFT, until clearly higher": 3}, "in_PBE0-D3(BJ)": {"bonds_to_the_centre": [{"ligand": "Cl", "count": 2, "distances_Å": {"Al–Cl": 2.101}, "bond_order": 1.0, "relaxed_force_constant_N_per_m": 241, "ligand's_intrinsic_charge_e": -0.36}], "angles_degrees": {"Cl–Al–Cl": [119]}, "centre's_charge_e": {"intrinsic": 0.72, "Bader": 1.63}, "centre's_intrinsic_spin_population": 0.83, "dipole_moment_D": 1.49, "highest_filled_level_eV": -6.72, "orbital_gap_eV": 3.38, "zero_point_energy_kJ_per_mol": 7.0, "entropy_at_298_K_J_per_mol_K": 290, "strongest_harmonic_infrared_bands_[cm⁻¹,km/mol]": [[144, 7], [456, 46], [571, 169]], "atoms_Å": "Al 0.000 0.000 0.000; Cl 0.997 0.455 -1.792; Cl 0.917 -1.303 1.369"}}, {"species": "AlCl", "name": "aluminium monochloride", "formula": "AlCl", "spin": "singlet", "spins_tried": ["singlet", "triplet"], "starts_relaxed": {"by the learned potential": 14, "by DFT, until clearly higher": 2}, "in_PBE0-D3(BJ)": {"bonds_to_the_centre": [{"ligand": "Cl", "count": 1, "distances_Å": {"Al–Cl": 2.147}, "bond_order": 1.04, "relaxed_force_constant_N_per_m": 198, "ligand's_intrinsic_charge_e": -0.4}], "centre's_charge_e": {"intrinsic": 0.4, "Bader": 0.85}, "dipole_moment_D": 1.59, "highest_filled_level_eV": -7.03, "orbital_gap_eV": 5.34, "zero_point_energy_kJ_per_mol": 2.8, "entropy_at_298_K_J_per_mol_K": 228, "strongest_harmonic_infrared_bands_[cm⁻¹,km/mol]": [[469, 128]], "atoms_Å": "Al 0.000 0.000 0.000; Cl -0.807 1.243 1.553"}}, {"species": "Cl", "name": "chlorine atom", "formula": "Cl", "smiles": "[Cl]", "spin": "doublet", "⟨S²⟩_in_ωB97M-V": 0.752}], "run_times": ["search over shapes, conformers and spins, with the learned potential OrbMol-v2, 2 runs (2 to 3 atoms): 9 to 13 s each on 4 vCPUs (AMD EPYC).", "PBE0-D3(BJ) relaxations and vibrations, in our DFT code, 3 runs (1 to 3 atoms): 5 to 31 s each on 4 vCPUs (AMD EPYC, Intel Xeon).", "single points in four functionals, with PBE0's charges and bond orders, in our DFT code, 3 runs (1 to 3 atoms): 7 to 11 s each on 4 vCPUs (AMD EPYC, Intel Xeon).", "CCSD(T) in a triple-zeta basis, and MP2 in a quadruple-zeta one, in our DFT code, 3 runs (1 to 3 atoms): 4 to 8 s each on 4 vCPUs (AMD EPYC).", "PBE0-D3(BJ) single points of the two unrelaxed fragments, in our DFT code (2 atoms): 5 s on 4 vCPUs (AMD EPYC)."]}